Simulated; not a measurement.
{"formula": "Co5Rh", "space_group": "Amm2", "property": "electric field gradients and quadrupole couplings", "method": {"name": "r²SCAN", "program": "dft", "known_error": "In our tests on 74 crystals, none a known magnet or with a U, 83 quadrupole couplings lay typically 10% from the measured ones, but small ones can be far off, and in four salts with nearly degenerate d orbitals Fe's Mössbauer splittings were mostly 1.6 to 3 times too large."}, "notes": ["The gradients are for atoms at rest. Vzz is the tensor's principal value of largest size. A coupling is the size of eQVzz/h, for the isotope's tabulated quadrupole moment Q (Stone, IAEA, INDC(NDS)-0833, 2021). A site's number counts its element's sites in the structure's order.", "The gradients are those of the magnetic state, whose order, uneven filling of the orbitals or slight distortion can give a site a gradient or an asymmetry that the structure's symmetry forbids. Where it makes a site's atoms differ, the largest is given. An NQR line leaves out the hyperfine field of that order, which would split it.", "The remaining notes are on the crystal's structure and ground state.", "r²SCAN puts the magnetic metals Cr, Fe and Co too low in energy beside many of their compounds, so one that has been made can seem unstable, most of all where that element is among its competing phases.", "r²SCAN can give a metal moments that are too large, or that the real one lacks, and can choose the wrong order."], "caution": "Some of these results are doubtful; see the notes after them.", "values": {"sites": {"Co1": {"Vzz_1e21_V_per_m2": -1.7, "asymmetry": 0.09, "Vzz_axis": "along a", "isotope": "59Co", "quadrupole_coupling_size_MHz": 17.3, "highest_NQR_line_MHz": 3.69}, "Co2": {"Vzz_1e21_V_per_m2": -0.62, "asymmetry": 0.28, "Vzz_axis": "along a", "isotope": "59Co", "quadrupole_coupling_size_MHz": 6.3, "highest_NQR_line_MHz": 1.34}, "Co3": {"Vzz_1e21_V_per_m2": 0.31, "asymmetry": 0.35, "Vzz_axis": "along a", "isotope": "59Co", "quadrupole_coupling_size_MHz": 3.1, "highest_NQR_line_MHz": 0.656}, "Co4": {"Vzz_1e21_V_per_m2": 0.98, "asymmetry": 0.42, "Vzz_axis": "along a", "isotope": "59Co", "quadrupole_coupling_size_MHz": 9.96, "highest_NQR_line_MHz": 2.1}, "Co5": {"Vzz_1e21_V_per_m2": 0.43, "asymmetry": 0.22, "Vzz_axis": "along b (towards a neighbouring Co)", "isotope": "59Co", "quadrupole_coupling_size_MHz": 4.32, "highest_NQR_line_MHz": 0.922}, "Rh": {"Vzz_1e21_V_per_m2": 1.97, "asymmetry": 0.2}}}, "structure": {"cell": {"a": 4.077, "b": 2.574, "c": 12.973}, "sites": [["Co", "2a", 0, 0, 0], ["Co", "2a", 0, 0, 0.3241], ["Co", "2a", 0, 0, 0.6613], ["Co", "2b", 0.5, 0, 0.116], ["Co", "2b", 0.5, 0, 0.7737], ["Rh", "2b", 0.5, 0, 0.4442]], "relaxed_in": "r²SCAN", "starting_structure": "a calculated one from the Alexandria database"}, "ground_state": {"method": "r²SCAN", "program": "dft", "energy_above_hull_meV_per_atom": 45, "magnetic_order": "ferromagnetic"}, "notes_on_the_results": {"notes": ["By Löwdin's projections, Co1's d orbitals hold 7.72 electrons, and dxy + dx²−y² − (dxz + dyz)/2 − dz² is +0.01, with z along the axis of Vzz; Co2's d orbitals hold 7.73 electrons, and dxy + dx²−y² − (dxz + dyz)/2 − dz² is +0.03, with z along the axis of Vzz; Co4's d orbitals hold 7.74 electrons, and dxy + dx²−y² − (dxz + dyz)/2 − dz² is +0.02, with z along the axis of Vzz. These counts move charge from anions to cations, so they compare only between sites with like neighbours, and to about 0.03 electron. A positive imbalance makes Vzz more positive, but uneven p orbitals, which aren't counted, often outweigh it.", "At Rh, a coarser mesh of k-points may change the gradient by up to a quarter, or by 0.04 × 10²¹ V/m² where it is small.", "The remaining notes are on the crystal's structure and ground state.", "Another structure of this formula, one from Alexandria in space group Cm, lies 35 meV per atom below the crystal.", "The ground state leaves out spin–orbit coupling, which is strong on Rh, and can change or remove the moments, and with them the order and any gap."]}, "run_times": {"this_property": ["r²SCAN single point with electric field gradients, 2 runs (6 atoms, spin-polarised): 2.7 min (2,880 k-points) and 4.2 min (6,000 k-points) on 16 vCPUs (Intel Xeon).", "r²SCAN single point (6 atoms, 1,260 k-points, spin-polarised): 5.2 min on 4 vCPUs (Intel Xeon).", "Together these used 2.2 vCPU-hours."]}}